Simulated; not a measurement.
{"formula": "Ta3Sn", "space_group": "Pm-3n", "property": "plasma frequency and Fermi velocity", "method": {"name": "r²SCAN", "program": "The DFT code and BoltzTraP2 26.3.1", "known_error": "In our tests on 28 metals, its plasma frequencies missed the measured ones by 13% in the median and were mostly too high, most of all in the magnets Fe and FeSn, at 1.7 and 2.6 times the measured."}, "notes": ["BoltzTraP2 interpolated the bands from 146 irreducible k-points. The sums over the Fermi surface are at 300 K, without spin–orbit coupling. The plasma frequency is Drude's, unscreened. All electrons are taken to have one mean free path λ, which isn't calculated. Correlations that make electrons heavier are left out."], "values": {"plasma_frequency_eV": 3.92, "rms_fermi_velocity_1e5_m_per_s": 2.84, "resistivity_times_mean_free_path_1e-16_ohm_m2": 10.9}, "structure": {"cell": {"a": 5.293}, "sites": [["Ta", "6c", 0.25, 0, 0.5], ["Sn", "2a", 0, 0, 0]], "relaxed_in": "r²SCAN", "starting_structure": "a measured one from the Crystallography Open Database"}, "ground_state": {"method": "r²SCAN", "program": "dft", "energy_above_hull_meV_per_atom": 0, "magnetic_order": "none"}, "run_times": {"this_property": ["r²SCAN single point with band energies, 3 runs (8 atoms, 500 k-points): from 9 s (bands at 28 k-points) to 12 s (bands at 60 k-points) on 4 vCPUs (AMD EPYC), summing to 32 s.", "r²SCAN single point with band energies, 2 runs (8 atoms, 500 k-points, bands at 320 k-points): 6 to 19 s each on 16 vCPUs (AMD EPYC).", "BoltzTraP2, band interpolation and Boltzmann transport, 3 runs (8 atoms, 10 bands): from 3 s (28 irreducible k-points) to 5 s (146 irreducible k-points) on 4 vCPUs (AMD EPYC), summing to 12 s.", "Together these used 9.6 vCPU-minutes."]}}